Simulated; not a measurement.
{"formula": "Na2Se2", "space_group": "P6_3/mmc", "property": "Raman spectrum", "method": {"name": "harmonic modes at Γ, from force constants by displacements in r²SCAN+rVV10, and Born charges and Raman tensors by perturbation theory in r²SCAN, with Placzek's formula for a powder's areas at 532 nm and 300 K, off resonance", "program": "The DFT code, with our own scripts for the modes, their symmetries and their areas", "known_error": "In our tests on 40 insulators, half of 110 measured Raman lines were met within 1.4%, and nine in ten within 7%; the line of largest area was the one that is measured strongest in 8 of 10 crystals (whose spectra we took from memory), and no efficiency was set against a measured one."}, "notes": ["Strongest means of largest area. Widths aren't calculated, and a narrow line may stand taller.", "Only a few kinds of bond are examined in naming a mode's motion, so it may also stretch others."], "caution": "Some of these results are doubtful; see the notes after them.", "values": {"lines_allowed_by_symmetry": 4, "strongest_line_cm-1": 252, "strongest_line_percent_of_area": 57, "strongest_line_efficiency_1e-9_per_cm_per_sr": 13000, "total_efficiency_1e-9_per_cm_per_sr": 23000, "lines": [{"frequency_cm-1": 47, "symmetry": "E2g", "area_percent_of_strongest": null, "kinetic_energy_and_motion": "Se 87%; shifts Se₂ groups"}, {"frequency_cm-1": 82, "symmetry": "E1g", "area_percent_of_strongest": 74, "kinetic_energy_and_motion": "Se 100%; turns Se₂ groups"}, {"frequency_cm-1": 191, "symmetry": "E2g", "area_percent_of_strongest": "<1", "kinetic_energy_and_motion": "Na 87%"}, {"frequency_cm-1": 252, "symmetry": "A1g", "area_percent_of_strongest": 100, "kinetic_energy_and_motion": "Se 100%; stretches Se–Se"}], "optical_modes_by_where_symmetry_allows_them": {"Raman": "A1g + E1g + 2E2g", "infrared": "2A2u + 2E1u", "neither Raman nor infrared": "2B1g + 2B2u + 2E2u"}, "mean_electronic_permittivity": 5.06}, "structure": {"cell": {"a": 4.626, "c": 10.668}, "sites": [["Na", "2a", 0, 0, 0], ["Na", "2c", "1/3", "2/3", 0.25], ["Se", "4f", "1/3", "2/3", 0.6354]], "relaxed_in": "r²SCAN+rVV10", "starting_structure": "a calculated one from the Materials Project"}, "ground_state": {"method": "r²SCAN+rVV10", "program": "dft", "energy_above_hull_meV_per_atom": 0, "magnetic_order": "none"}, "notes_on_the_results": {"notes": ["Its lines under 50 cm⁻¹ aren't counted among the strongest, in the shares or in the efficiencies. They lie close to the laser's own line, and their areas go nearly as the inverse square of an unsure frequency. As calculated, and in percent of the strongest line above 50 cm⁻¹, the area is 46 at 47 cm⁻¹.", "The line at 82 cm⁻¹ is 74% as strong as the strongest, so the calculation's error could make them change places.", "In the vibration at 252 cm⁻¹, with the largest move of an atom taken as 0.1 Å, the first-order changes of length include +0.20 Å for Se–Se (2.44 Å long) and −0.05 to +0.04 Å for Na–Se (2.94 to 3.04 Å long).", "For the three strongest lines above 50 cm⁻¹, the sites with at least 15% of the kinetic energy are: Se (100%) in the A1g line at 252 cm⁻¹; Se (100%) in the E1g line at 82 cm⁻¹; Na2 (87%) in the E2g line at 191 cm⁻¹. An element's sites are numbered in the structure's order.", "With a least direct gap of only 0.82 eV in r²SCAN+rVV10, the Raman strengths are rough, and in our test a gap of 1.2 eV gave ZnO the wrong strongest line. They grow fast as a gap narrows, so any error in the gap shows in them, and a laser of 2.33 eV that is near the real gap, or above it, gives other strengths, by resonance.", "A separate calculation of its harmonic spectrum, by frozen waves, found no imaginary mode at its own wavevectors.", "The remaining notes are on the crystal's structure and ground state.", "Only estimates put some other structures of this formula higher, so one may still be lower. They rest partly on a stored DFT result in the DFT code's r²SCAN, shifted by a fit to the scale of the DFT code's r²SCAN+rVV10, and partly on a structure that a learned potential relaxed, and DFT didn't.", "At its size, the gap in r²SCAN+rVV10 is typically 20 to 40% too narrow, by our tests, and can be under half the real one."]}, "run_times": {"this_property": ["r²SCAN+rVV10 finite-difference Γ-point phonons with their ground state (8 atoms, 147 k-points): 30 s on 16 vCPUs (AMD EPYC).", "r²SCAN DFPT permittivity and Born charges with their ground state (8 atoms, 147 k-points, further k-points of its own for the field's response): 29 s on 16 vCPUs (AMD EPYC).", "r²SCAN DFPT Raman tensors and χ⁽²⁾ with their ground state (8 atoms, 75 k-points, 500-point k-mesh for the density and further k-points of its own for the field's response): 5.8 min on 16 vCPUs (Intel Xeon).", "Together these used 1.8 vCPU-hours."]}}